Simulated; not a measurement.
{"formula": "La2Co3Ni", "space_group": "R-3m", "property": "magnetocrystalline anisotropy and orbital moments", "method": {"name": "r²SCAN with spin–orbit coupling, in the projected form, by second variation, summed by tetrahedra, without the spins' canting", "program": "dft", "known_error": "On 20 ferromagnetic metals in our tests, given their measured structures and orders, it had the measured easy direction for 16 and the anisotropy constant within a factor of two for 10, but another order can reverse its sign. r²SCAN has no unique form for spins that can tilt. On 60 random magnets with small cells, in the DFT code but with smearing, older PAW data and coarser k-meshes, the spin–orbit part in its multicollinear form, which we trust less, differed from the projected form's by a median of 21%, and had the other sign for 6."}, "notes": ["The anisotropy is for 0 K, and includes the dipolar energy. We haven't tested the orbital moments against measurements.", "The remaining notes are on the crystal's structure and ground state.", "r²SCAN puts the magnetic metals Cr, Fe and Co too low in energy beside many of their compounds, so one that has been made can seem unstable, most of all where that element is among its competing phases.", "r²SCAN can give a metal moments that are too large, or that the real one lacks, and can choose the wrong order."], "values": {"anisotropy_constant_MJ_per_m3": 0.73, "anisotropy_energy_meV_per_magnetic_atom": 0.15, "easy_axis": "c", "direction_is_clear_of_the_k_point_error": true, "orbital_moments_μB": {"spins along c": {"La": -0.01, "Co": 0.068}, "spins along a": {"La": -0.006, "Co": 0.067}}}, "structure": {"cell": {"a": 5.001, "c": 13.966}, "sites": [["La", "6c", 0, 0, 0.382], ["Co", "9d", 0.5, 0, 0.5], ["Ni", "3a", 0, 0, 0]], "relaxed_in": "r²SCAN", "starting_structure": "a guess, made by putting other elements into another crystal's structure, and relaxing or resizing it with learned potentials"}, "ground_state": {"method": "r²SCAN", "program": "dft", "energy_above_hull_meV_per_atom": 63, "magnetic_order": "antiferromagnetic"}, "notes_on_the_results": {"notes": ["In the calculated order, spins are parallel out to 4.33 Å, and opposed in all of the Co–Co pairs at 4.87 Å and in none at 5.00 Å. The real crystal's pattern can be another.", "Spin–orbit coupling is added to the collinear state by second variation. In r²SCAN the spin moments within atomic spheres are La ±0.16, Co ±1.60 μB.", "The easy axis is c. Spins at right angles to it, along a, cost 0.153 meV per magnetic atom more, so K = 0.73 MJ/m³, to within about 0.02 from the k-points and how they are summed.", "In meV per magnetic atom, the energy along a less that along c is made of +0.178 from spin–orbit coupling in second variation with smearing, +0.009 from removing the smearing and −0.033 from the dipolar fields between the atoms (without a sample's shape). Half the change in each element's spin–orbit energy is La +0.080, Co +0.079, Ni +0.011. That splits what two elements cause together equally between them, and would add up to the first part if second order were exact.", "Orbital moments are means over a site's atoms, projected on orthogonalised (Löwdin) atomic orbitals, in second variation, and positive where parallel to the atom's spin.", "The dipolar part is summed over the spin density of the run without spin–orbit coupling. It leaves out each atom's field on itself, taking an atom to be all the points that lie nearest to it.", "In its projected form, r²SCAN sees the spin density only along the direction that is being tested, so a tilt of the spins away from that direction has no exchange field. Symmetry lets the spins cant when they lie along some of these directions. The projected form leaves out the energy of that canting, which can exceed the whole anisotropy, and reverse its sign.", "The finest k-mesh has 2,048 points. The directions' energies are summed on it by tetrahedra, which have no smearing but converge more slowly with the k-mesh. The density, the spin and orbital moments and the elements' shares have a Gaussian smearing of 0.1 eV. The PAW data and the cutoff, of 561 eV, are the defaults of the DFT code."]}, "run_times": {"this_property": ["r²SCAN single point (12 atoms, 256 k-points, spin-polarised): 78 s on 4 vCPUs (Intel Xeon).", "NumPy and SciPy, dipolar sum over the spin density: 14 s on 4 vCPUs (Intel Xeon).", "r²SCAN single point with force-theorem magnetic anisotropy, continued from the converged state (12 atoms, 256 k-points, 2,048-point k-mesh for the non-self-consistent bands, spin-polarised): 14 min on 4 vCPUs (Intel Xeon).", "Together these used 63 vCPU-minutes."]}}